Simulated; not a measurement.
{"formula": "Li4PdP2S8", "space_group": "P-1", "property": "spin–orbit splittings at the band edges", "method": {"name": "r²SCAN with spin–orbit coupling", "program": "dft", "known_error": "In our tests on 11 semiconductors with no atom heavier than tellurium, r²SCAN's split-off energies were typically 5% under the measured ones (in Carrier and Wei, arXiv:cond-mat/0403409), while its gaps are usually too narrow, and its spin splittings have had only one test against measurement (Sakano et al., arXiv:1205.3005)."}, "notes": ["The bands, and so the gap, were made self-consistent with spin–orbit coupling, with no atom moved.", "The crystal has an inversion, which with time reversal keeps every level twofold, so no band's spins are split.", "Coordinates of k are in the reciprocal axes of the conventional cell.", "The remaining notes are on the crystal's structure and ground state.", "The gap in r²SCAN is typically 20 to 30% too narrow, by our tests."], "values": {"r²SCAN_gap_without_the_coupling_eV": 1.85, "r²SCAN_gap_with_the_coupling_eV": 1.85, "valence_top_at": "Γ", "conduction_bottom_at": "zone-boundary point k = (0.5, 0, 0.5)", "valence_spin_splitting_meV": 0, "valence_spin_splitting_coefficient_α_eV_Å": 0, "conduction_spin_splitting_meV": 0, "conduction_spin_splitting_coefficient_α_eV_Å": 0}, "structure": {"cell": {"a": 6.914, "b": 6.657, "c": 6.867, "alpha": 87.32, "beta": 83.97, "gamma": 84.15}, "sites": [["Li", "2i", 0.1845, 0.4258, 0.133], ["Li", "2i", 0.3052, 0.8613, 0.5458], ["Pd", "1a", 0, 0, 0], ["P", "2i", 0.1875, 0.3019, 0.6895], ["S", "2i", 0.0938, 0.7939, 0.2685], ["S", "2i", 0.1741, 0.5898, 0.7769], ["S", "2i", 0.307, 0.1102, 0.9013], ["S", "2i", 0.3325, 0.2391, 0.4261]], "relaxed_in": "r²SCAN", "starting_structure": "a calculated one from the Open Quantum Materials Database"}, "ground_state": {"method": "r²SCAN", "program": "dft", "energy_above_hull_meV_per_atom": 24, "magnetic_order": "none"}, "notes_on_the_results": {"notes": ["Without the coupling, neither edge is a threefold level that lies clear of the other bands, so no split-off energy is given."]}, "run_times": {"this_property": ["r²SCAN+SOC single point with band energies (15 atoms, 36 k-points, with a search for the band edges over many further k-points): 21 s on 16 vCPUs (Intel Xeon)."]}}